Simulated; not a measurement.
{"formula": "BaSr2Te3", "space_group": "Immm", "property": "refractive index and optical absorption", "method": {"name": "r²SCAN+rVV10 by independent particles, moved to HSE06's gap, without excitons, local fields, phonons or spin–orbit coupling", "program": "dft", "known_error": "In our tests on 54 crystals with direct gaps over 1.2 eV, it missed the refractive index measured below the gap by 3% on average, while Abbe numbers were about a quarter too high, and absorption near the edge was often only half the measured."}, "notes": ["If p, d or f levels of Te form a band edge, spin–orbit coupling mixes them, which can brighten a weak or forbidden transition, though not one that parity forbids.", "The onsets share the error of HSE06's gap. In our tests on 150 semiconductors to which it gave 1 to 4 eV, HSE06 missed the measured gap by 0.3 eV on average, and was up to about 1 eV too narrow in ionic ones.", "Coordinates of k are in the reciprocal axes of the conventional cell.", "The remaining notes are on the crystal's structure and ground state.", "The gap in r²SCAN+rVV10 is typically 20 to 30% too narrow, by our tests.", "With spin–orbit coupling a gap in r²SCAN+rVV10 is usually too narrow, so it needn't be nearer the real one than the gap without."], "caution": "Some of these results are doubtful; see the notes after them.", "values": {"refractive_index_at_long_wavelengths": 2.33, "electronic_permittivity": 5.42, "refractive_index_at_589_nm": 2.51, "birefringence_at_long_wavelengths": 0.003, "birefringence_at_589_nm": 0.006, "abbe_number": null, "onset_of_direct_absorption_at_1_per_μm_eV": 2.92, "onset_above_band_gap_eV": 0.54, "onset_of_direct_absorption_at_10_per_μm_eV": 3.18, "direct_absorption_at_589_nm_per_μm": 0, "efficiency_of_an_ideal_solar_cell_0.5_μm_thick_by_direct_absorption_percent": 4.4}, "structure": {"cell": {"a": 4.791, "b": 6.804, "c": 14.397}, "sites": [["Ba", "2a", 0, 0, 0], ["Sr", "4i", 0, 0, 0.3342], ["Te", "2d", 0.5, 0, 0.5], ["Te", "4j", 0.5, 0, 0.1739]], "relaxed_in": "r²SCAN+rVV10", "starting_structure": "a calculated one from the Alexandria database"}, "ground_state": {"method": "r²SCAN+rVV10", "program": "dft", "energy_above_hull_meV_per_atom": 12, "magnetic_order": "none"}, "notes_on_the_results": {"notes": ["Every transition is moved up by 0.40 eV, which makes the least direct gap 2.87 eV, as in HSE06. The band gap in HSE06 is 2.37 eV, and without phonons nothing is absorbed between the two.", "The transition across r²SCAN+rVV10's least direct gap, at a point near k = (0, 0, 0.83), is forbidden or nearly so: its Kane energy 2|p|²/m is under 0.01 eV. The first transition at that point whose mean Kane energy is 1 eV or more lies 0.25 eV higher.", "The polarisations' onsets lie close together: their spread, from where one reaches 1 per μm to where all do, is 0.06 eV.", "Up to 10 eV, the mean ε₂, smoothed by 0.1 eV, has a peak of 8.9 at 5.8 eV.", "The mean index rises by 0.1774 from 656 to 486 nm, for an Abbe number of 8.5, which doesn't count, since with phonons the crystal would absorb some of that light across its indirect gap.", "Sunlight (AM1.5G) offers 7.9 mA/cm² above the band gap of 2.37 eV, of which a film 500 nm thick on a mirror, with no reflection at its front, absorbs 2.4 by direct transitions. With only the radiative loss of a perfect absorber with that gap, a film's efficiency would be 4.4%. With so indirect a gap a real film also absorbs with a phonon's help, as silicon does, and could be far more efficient.", "Spin–orbit coupling, which is left out, narrows the least direct gap by 0.16 eV, and may move the onsets by as much.", "The remaining notes are on the crystal's structure and ground state.", "Another structure of this formula, one from OQMD in space group P-3m1, lies 6 meV per atom below the crystal."]}, "run_times": {"this_property": ["HSE06 single point with band energies, 2 runs (6 atoms, 48 k-points): 12 s (bands at 1 k-point) and 14 s (bands at 3 k-points) on 16 vCPUs (AMD EPYC).", "r²SCAN+rVV10 single point with independent-particle optics (6 atoms, 64 k-points, 32-point k-mesh for the optics, 94 bands, k·p interpolation between the k-points): 51 s on 4 vCPUs (AMD EPYC).", "r²SCAN+rVV10 single point with independent-particle optics (6 atoms, 64 k-points, 1 k-point for the optics, 29 empty bands): 18 s on 4 vCPUs (AMD EPYC).", "Together these used 12 vCPU-minutes."]}}